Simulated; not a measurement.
{"series": "Guests making the same hops into vacancies of amorphous Zr₄₁Si₁₁N₄₈, in which only the guest changes", "guest": "Au", "host": "amorphous Zr₄₁Si₁₁N₄₈", "what": "One Au atom on a site of Zr, hopping into a vacancy of that site's element beside it. A real glass needn't diffuse by vacancies, which can close up, above all when it's warm.", "method": "Plane-wave PAW DFT in our DFT code, in neutral cells at the host's own lattice, with a Gaussian smearing of 0.1 eV and no vibrational terms. r²SCAN relaxed the atoms to about 0.025 eV/Å, and ran climbing-image elastic bands to 0.06, at the one k-point (¼, ¼, ¼) and without the program's default test that a top has only one unstable direction. Its energies are single points with a search for lower electronic states, on a shifted 2×2×2 mesh, with a smooth cutoff centred on 510 eV, and are extrapolated to no smearing. PBEsol and RPBE have the same structures, scaled to the host's volume in that functional, with no relaxation or search of their own, so a very low barrier can come out negative. They start from r²SCAN's state, or for a foreign guest from V to Ni afresh, with a moment on it.", "search": "The learned potential PET-MAD-S 1.6 tried 24 random vacancies, each with up to three of its nearest like atoms. 19 stayed open at both ends of a hop with a barrier, and each took its easiest such hop. r²SCAN ran 11 of them for the host's own atom, and these are among those that it confirmed. So they aren't a fair sample of all its sites, and probably favour that atom over a guest. A guest starts from that atom's band. The potential also relaxed three bowed paths for it, and r²SCAN ran the lowest that went another way, if that was about as low. Other neighbours' hops, and the vacancy's way back round the guest, weren't tried.", "definitions": "The substitution energy is that of exchanging a host atom for the guest, with both elements as reservoirs. It and the binding count from any lower state to which the host relaxed once its atom was put back (host_settled_by_eV). A vacancy's formation energy is against its own element too. The binding is positive where the guest makes the vacancy cheaper to form. The barrier is the path's top over its start. The activation over the host's own atom is the guest's barrier, less that atom's on the same hop and less the binding. An element's reference is its crystal, relaxed in each functional: face-centred cubic Au; hexagonal close-packed Zr. A rate is (kT/h) exp(−barrier/kT), with that prefactor assumed, for a guest that is already at the start. It ignores the hop back, and so is no rate of diffusion. Neighbours lie within 0.45 Å of the sum of the two covalent radii. Charges and volumes are Bader's, and are null where the program warned of unstable basins at or beside the guest, and for Be, whose charges proved erratic. Moments are Hirshfeld's, and in a host that is otherwise no magnet a small one on the cell alone may be an artefact. atoms_near lists those within 3.6 Å of the guest, by their x, y and z from it in Å. band is at the one k-point, and gives each image's distance of the guest from its start in Å, and its energy in eV. Of the other bands, an unfinished one was usually stopped as too high, so its top is no saddle, and one to no well ends under 0.05 eV below its top. band's_warnings are the program's own codes. estimated_change_at_a_relaxed_volume_eV comes from the pressures and the bulk modulus, and isn't included in any value.", "lab_check": "This sort of host hasn't been checked. In metallic glasses, changes between guests in the main method's mean activation over the host's own atom missed those in measured activation energies of diffusion by 105% of their size.", "known_errors": "Sites differ, and one guest's barriers in one host scatter by a median 60% of their mean. A missed path leaves a barrier too high. Twice as many bowed paths from another seed moved 48 barriers by a mean of 0.000 eV (0.0% of their mean size). Going from the one k-point to the mesh moved 1309 barriers of voids and vacancies by a mean of 0.05 eV (5% of their mean size), and a 3×3×3 mesh then moved 16 voids' barriers by a mean of 0.02 eV (1% of their mean size). VASP's r²SCAN, on the same structures, differed from 23 barriers by a mean of 0.005 eV (0.5% of their mean size). The test of a top's order left 13 voids' barriers unchanged, 12 of them in metallic glasses. Three more, in trial cells of nitrides, gave no comparison, as the repeat found a lower start. No larger cell was tried.", "the_host": {"cells": "3 periodic cells with no surface, chosen from four or five for a low energy and no strong Bragg peak, though so small a cell can be partly ordered or demixed. Learned potentials quenched them from the melt (NEP89, under 1 GPa, at about 100 and 500 K/ps; PET-MAD-S 1.6 at about 200 K/ps), with springs to keep hot anions from pairing. The learned PET-MAD-S 1.6 annealed each briefly and kept whichever of 430 or more local disturbances, swaps of unlike atoms among them, lowered it, and r²SCAN relaxed it to about zero stress. Such a glass can still settle further, and a deposited film can be more porous, less pure or crystalline.", "atoms_in_a_cell": {"N": 54, "Si": 12, "Zr": 46}, "in_r²SCAN_without_spin": {"density_g_cm3": 5.44, "one_cell's_rough_bulk_modulus_GPa": 140, "states_at_the_Fermi_level_per_eV_and_atom": 0.15}}, "over_the_hops": {"on_Zr_sites": {"substitution_energy_eV": {"count": 4, "mean": {"r²SCAN": 3.72, "PBEsol": 3.9, "RPBE": 3.43}, "r²SCAN's_range": [1.79, 5.28], "r²SCAN's_standard_error": 0.74, "methods'_agreement_beyond_0.05_eV": {"on_each_member's_sign": {"agree": 4, "disagree": 0}, "on_each_pair's_order": {"agree": 6, "disagree": 0}}}, "activation_over_the_host's_own_atom_eV": {"count": 2, "mean": {"r²SCAN": -1.7, "PBEsol": -1.81, "RPBE": -1.68}, "r²SCAN's_range": [-1.92, -1.49], "r²SCAN's_standard_error": 0.21, "methods'_agreement_beyond_0.05_eV": {"on_each_member's_sign": {"agree": 2, "disagree": 0}, "on_each_pair's_order": {"agree": 1, "disagree": 0}}}}}, "hops": [{"hop": 1, "cell": 1, "between_sites_of": "Zr", "substitution_energy_eV": {"r²SCAN": 3.54, "PBEsol": 3.59, "RPBE": 3.24}, "activation_over_the_host's_own_atom_eV": {"r²SCAN": -1.92, "PBEsol": -1.97, "RPBE": -1.84}, "barrier_of_the_host's_own_atom_eV": {"r²SCAN": 2.61, "PBEsol": 2.78, "RPBE": 2.51}, "vacancy's_formation_energy_with_no_guest_eV": {"r²SCAN": 1.91, "PBEsol": 2.04, "RPBE": 1.53}, "in_r²SCAN": {"with_no_vacancy": {"distance_from_the_site_Å": 0.8, "neighbours": {"N": {"count": 2, "shortest_Å": 2.18, "mean_Å": 2.23}, "Si": {"count": 1, "shortest_Å": 2.39, "mean_Å": 2.39}, "Zr": {"count": 5, "shortest_Å": 2.83, "mean_Å": 3.0}}, "charge_e": -0.61, "volume_Å³": 22.9, "moment_μB": 0.0, "cell's_moment_μB": 0.3}, "at_the_start": {"neighbours": {"N": {"count": 1, "shortest_Å": 2.12, "mean_Å": 2.12}, "Si": {"count": 1, "shortest_Å": 2.42, "mean_Å": 2.42}, "Zr": {"count": 3, "shortest_Å": 2.72, "mean_Å": 3.0}}, "charge_e": -0.45, "volume_Å³": 25.9, "moment_μB": 0.0, "cell's_moment_μB": 0.6, "atoms_near": "N 1.61 1.37 -0.15; Si -1.57 -1.83 0.05; Zr -0.75 -0.53 -2.56; N -2.11 1.03 1.41; N 1.49 -2.61 0.58; Zr 2.65 0.42 -1.59; Zr -3.09 0.50 -0.34; N -0.33 -1.18 2.91; N 1.38 -0.53 -2.99; N -2.65 0.43 -2.36; Zr 2.55 2.02 1.48; Zr -1.32 0.69 3.26"}, "at_the_top": {"neighbours": {"N": {"count": 1, "shortest_Å": 2.21, "mean_Å": 2.21}, "Si": {"count": 1, "shortest_Å": 2.66, "mean_Å": 2.66}, "Zr": {"count": 4, "shortest_Å": 2.91, "mean_Å": 3.12}}, "charge_e": -0.55, "volume_Å³": 27.6, "moment_μB": 0.0, "cell's_moment_μB": 0.7, "atoms_near": "N 2.05 0.66 -0.50; Si -0.98 -2.46 -0.17; Zr -2.84 -0.47 -0.40; Zr -0.44 -1.24 -2.59; Si -0.01 2.27 2.05; N -2.64 -0.59 1.73; Zr -0.96 -0.19 3.17; Zr 2.92 1.07 1.27; N 0.02 -1.98 2.74; N -2.42 -0.37 -2.50; Zr 3.02 -0.45 -1.84"}, "moving_most_across_the_top": "the guest", "at_the_end": {"neighbours": {"Si": {"count": 2, "shortest_Å": 2.57, "mean_Å": 2.63}, "Zr": {"count": 4, "shortest_Å": 2.97, "mean_Å": 3.05}}, "charge_e": -0.88, "volume_Å³": 27.3, "moment_μB": 0.0, "cell's_moment_μB": 0.6}, "jump_Å": 2.62, "neighbours_left_behind": 4, "other_atoms_that_moved_over_1_Å": ["N 1.1"], "band": [[0.0, 0.0], [0.0, 0.04], [0.2, 0.14], [0.5, 0.26], [1.0, 0.4], [1.6, 0.13], [2.2, -0.29], [2.6, -0.4]], "moved_with_spin": false, "rise_in_the_cell's_pressure_from_start_to_top_GPa": -0.72, "estimated_change_at_a_relaxed_volume_eV": {"barrier": 0.01}}, "notes_on_the_results": {"doubts": ["At the end, a host atom lies over 1 Å from its place in the hop of the host's own atom."]}}, {"hop": 2, "cell": 2, "between_sites_of": "Zr", "left_the_site": "With no vacancy beside it, the guest slid 1.3 Å off the site.", "doubts": ["At the start, the guest lies over 1 Å from its place in the hop of the host's own atom.", "Some of these results are doubtful; see the notes after them."], "substitution_energy_eV": {"r²SCAN": 4.26, "PBEsol": 4.61, "RPBE": 4.0}, "activation_over_the_host's_own_atom_eV": {"r²SCAN": -1.49, "PBEsol": -1.64, "RPBE": -1.52}, "barrier_of_the_host's_own_atom_eV": {"r²SCAN": 2.05, "PBEsol": 2.2, "RPBE": 1.78}, "vacancy's_formation_energy_with_no_guest_eV": {"r²SCAN": 2.21, "PBEsol": 2.77, "RPBE": 2.02}, "in_r²SCAN": {"with_no_vacancy": {"distance_from_the_site_Å": 1.3, "neighbours": {"N": {"count": 2, "shortest_Å": 2.16, "mean_Å": 2.32}, "Si": {"count": 1, "shortest_Å": 2.32, "mean_Å": 2.32}, "Zr": {"count": 4, "shortest_Å": 2.76, "mean_Å": 2.94}}, "charge_e": -0.57, "volume_Å³": 22.4, "moment_μB": 0.0}, "at_the_start": {"neighbours": {"N": {"count": 2, "shortest_Å": 2.09, "mean_Å": 2.29}, "Si": {"count": 1, "shortest_Å": 2.31, "mean_Å": 2.31}, "Zr": {"count": 4, "shortest_Å": 2.92, "mean_Å": 3.21}}, "charge_e": -0.53, "volume_Å³": 25.7, "moment_μB": 0.0, "cell's_moment_μB": 0.8, "atoms_near": "N 0.91 0.11 1.88; Si -1.30 -0.29 -1.89; N 2.01 -0.62 -1.35; Zr -2.37 1.70 -0.03; N -0.79 2.86 -0.50; Zr 0.00 1.89 2.40; Zr 1.09 -2.26 -2.19; Zr 2.92 -0.38 1.92; N 3.09 1.52 0.92; Zr 0.21 -1.23 3.36"}, "at_the_top": {"neighbours": {"N": {"count": 1, "shortest_Å": 2.08, "mean_Å": 2.08}, "Si": {"count": 1, "shortest_Å": 2.34, "mean_Å": 2.34}, "Zr": {"count": 5, "shortest_Å": 3.09, "mean_Å": 3.24}}, "charge_e": -0.53, "volume_Å³": 25.4, "moment_μB": 0.0, "cell's_moment_μB": 0.8, "atoms_near": "N 1.16 0.66 1.60; Si -0.97 0.34 -2.10; N 2.38 -0.03 -1.61; Zr -2.08 2.28 -0.23; Si -2.86 -1.02 0.76; Zr 0.54 -0.62 3.16; Zr 0.35 2.51 2.09; Zr 1.46 -1.68 -2.42; Zr -1.55 -2.33 -1.74; N -0.34 3.31 -0.59; N -3.05 0.54 1.51; N 0.37 -2.56 2.32; N 0.43 -3.28 -1.27"}, "moving_most_across_the_top": "the guest", "at_the_end": {"neighbours": {"N": {"count": 1, "shortest_Å": 2.24, "mean_Å": 2.24}, "Si": {"count": 2, "shortest_Å": 2.46, "mean_Å": 2.52}, "Zr": {"count": 4, "shortest_Å": 2.96, "mean_Å": 3.11}}, "charge_e": -0.66, "volume_Å³": 25.1, "moment_μB": 0.0, "cell's_moment_μB": 0.8}, "jump_Å": 1.62, "neighbours_left_behind": 4, "other_atoms_that_moved_over_1_Å": [], "band": [[0.0, 0.0], [0.1, 0.02], [0.3, 0.06], [0.6, 0.1], [0.7, 0.11], [0.9, 0.09], [1.2, -0.02], [1.4, -0.16], [1.5, -0.25], [1.6, -0.27]], "other_bands'_tops_eV": ["0.11"], "moved_with_spin": false, "rise_in_the_cell's_pressure_from_start_to_top_GPa": -0.27, "estimated_change_at_a_relaxed_volume_eV": {"barrier": 0.01}}, "notes_on_the_results": {"doubts": ["At the end, the guest lies over 1 Å from its place in the hop of the host's own atom."]}}, {"hop": 3, "cell": 2, "between_sites_of": "Zr", "left_the_site": "With no vacancy beside it, the guest slid 2.0 Å off the site.", "no_binding": "Beside the vacancy the guest led to an arrangement that is lower for the host's own atom too, and that gain would count as binding.", "doubts": ["At the start, the guest lies over 1 Å from its place in the hop of the host's own atom.", "Some of these results are doubtful; see the notes after them."], "substitution_energy_eV": {"r²SCAN": 1.79, "PBEsol": 2.18, "RPBE": 1.73}, "barrier_of_the_host's_own_atom_eV": {"r²SCAN": 0.39, "PBEsol": 0.32, "RPBE": 0.45}, "vacancy's_formation_energy_with_no_guest_eV": {"r²SCAN": 4.47, "PBEsol": 4.95, "RPBE": 3.87}, "in_r²SCAN": {"with_no_vacancy": {"distance_from_the_site_Å": 2.0, "neighbours": {"N": {"count": 1, "shortest_Å": 2.41, "mean_Å": 2.41}, "Si": {"count": 2, "shortest_Å": 2.45, "mean_Å": 2.52}, "Zr": {"count": 5, "shortest_Å": 2.89, "mean_Å": 3.1}}, "charge_e": -0.85, "volume_Å³": 25.1, "moment_μB": 0.0}, "at_the_start": {"neighbours": {"N": {"count": 1, "shortest_Å": 2.15, "mean_Å": 2.15}, "Si": {"count": 2, "shortest_Å": 2.51, "mean_Å": 2.52}, "Zr": {"count": 4, "shortest_Å": 2.87, "mean_Å": 3.15}}, "charge_e": -0.51, "volume_Å³": 24.4, "moment_μB": 0.0, "atoms_near": "N 0.29 -1.16 1.78; Si -2.50 -0.04 0.21; Si -0.20 1.06 -2.28; N 1.77 1.55 1.11; Zr -0.44 -2.04 -1.96; N -2.44 1.46 1.04; Zr 1.00 0.44 2.85; Zr 2.13 2.17 -0.93; Zr -1.63 3.07 -0.54; N -1.90 -2.89 -0.77"}, "at_the_top": {"neighbours": {"Zr": {"count": 6, "shortest_Å": 2.83, "mean_Å": 3.15}}, "charge_e": -0.72, "volume_Å³": 28.3, "moment_μB": 0.0, "cell's_moment_μB": 0.9, "atoms_near": "N 0.58 2.44 1.24; Zr -1.67 -1.31 -1.86; N 0.41 -2.00 -1.99; N -2.13 -0.11 1.98; Zr -0.53 1.15 2.64; N 2.81 -0.92 0.47; Zr 0.88 2.87 -0.87; N 1.79 1.46 -2.17; Zr 2.50 1.46 1.43; Zr 0.99 -0.23 -3.12; Si -1.27 1.91 -2.45; Si -3.35 0.43 0.88; Zr 2.38 -2.37 -1.10; Zr 1.87 -2.32 2.00"}, "moving_most_across_the_top": "the guest", "at_the_end": {"neighbours": {"N": {"count": 2, "shortest_Å": 2.12, "mean_Å": 2.12}, "Zr": {"count": 5, "shortest_Å": 2.89, "mean_Å": 3.12}}, "charge_e": 0.09, "volume_Å³": 23.2, "moment_μB": 0.0}, "jump_Å": 2.54, "neighbours_left_behind": 4, "other_atoms_that_moved_over_1_Å": ["N 1.1"], "band": [[0.0, 0.0], [0.2, 0.5], [0.4, 0.31], [0.6, 0.48], [1.4, 0.86], [2.0, 0.65], [2.2, -0.16], [2.5, -0.51], [2.5, -0.48], [2.5, 0.62], [2.5, -0.11]], "band's_warnings": ["neb_end_point"], "other_bands'_tops_eV": ["1.06 (unfinished)"], "moved_with_spin": false, "rise_in_the_cell's_pressure_from_start_to_top_GPa": -0.07, "estimated_change_at_a_relaxed_volume_eV": {"barrier": 0.0}}, "notes_on_the_results": {"doubts": ["Between its ends the band dips 0.4 eV below both, so the barrier isn't that of leaving the lowest state on the way.", "At the end, a host atom lies over 1 Å from its place in the hop of the host's own atom."]}}, {"hop": 4, "cell": 3, "between_sites_of": "Zr", "left_the_site": "With no vacancy beside it, the guest slid 1.0 Å off the site.", "no_binding": "The guest's places with and without the vacancy are 1.4 Å apart, so the difference between two sites might count as binding.", "doubts": ["Some of these results are doubtful; see the notes after them."], "substitution_energy_eV": {"r²SCAN": 5.28, "PBEsol": 5.23, "RPBE": 4.76}, "barrier_of_the_host's_own_atom_eV": {"r²SCAN": 2.83, "PBEsol": 2.83, "RPBE": 2.58}, "vacancy's_formation_energy_with_no_guest_eV": {"r²SCAN": 5.22, "PBEsol": 5.4, "RPBE": 4.23}, "host_settled_by_eV": {"r²SCAN": 0.09}, "in_r²SCAN": {"with_no_vacancy": {"distance_from_the_site_Å": 1.0, "neighbours": {"N": {"count": 2, "shortest_Å": 2.03, "mean_Å": 2.05}, "Zr": {"count": 5, "shortest_Å": 2.87, "mean_Å": 3.2}}, "charge_e": 0.15, "volume_Å³": 23.6, "moment_μB": 0.0}, "at_the_start": {"neighbours": {"N": {"count": 4, "shortest_Å": 2.02, "mean_Å": 2.09}, "Zr": {"count": 3, "shortest_Å": 2.88, "mean_Å": 3.12}}, "charge_e": 0.8, "volume_Å³": 19.4, "moment_μB": 0.0, "cell's_moment_μB": 0.5, "atoms_near": "N 0.90 0.90 1.56; N -1.36 -0.76 1.33; N 1.29 0.74 -1.47; N -1.08 -0.99 -1.67; Zr -2.55 -1.32 -0.17; N 1.90 -1.82 1.18; Zr -0.64 0.90 -2.79; Zr 1.70 -0.65 2.95"}, "at_the_top": {"neighbours": {"N": {"count": 4, "shortest_Å": 2.06, "mean_Å": 2.18}, "Zr": {"count": 3, "shortest_Å": 2.9, "mean_Å": 3.12}}, "charge_e": 0.63, "volume_Å³": 20.7, "moment_μB": 0.2, "cell's_moment_μB": 0.8, "atoms_near": "N -1.40 -0.79 1.29; N 0.95 0.86 1.62; N 1.29 0.66 -1.53; N -1.21 -1.14 -1.84; Zr -2.55 -1.35 -0.23; N 1.91 -1.88 1.14; Zr -0.62 0.78 -2.82; Zr 1.74 -0.69 2.91; Zr 2.21 2.55 -1.22"}, "moving_most_across_the_top": "N, 2.5 Å from the guest", "at_the_end": {"neighbours": {"N": {"count": 4, "shortest_Å": 2.05, "mean_Å": 2.1}, "Zr": {"count": 5, "shortest_Å": 2.92, "mean_Å": 3.27}}, "charge_e": 0.76, "volume_Å³": 18.2, "moment_μB": 0.0, "cell's_moment_μB": 0.5}, "jump_Å": 3.22, "neighbours_left_behind": 4, "other_atoms_that_moved_over_1_Å": ["Si 1.9"], "band": [[0.0, 0.0], [0.1, 0.13], [0.5, -0.39], [0.5, -0.22], [0.5, -0.78], [1.0, -0.78], [1.8, -0.92], [2.1, -1.19], [2.8, -0.26], [3.1, -0.61], [3.2, -0.76]], "band's_warnings": ["neb_end_point"], "other_bands'_tops_eV": ["0.13"], "moved_with_spin": false, "rise_in_the_cell's_pressure_from_start_to_top_GPa": 0.14, "estimated_change_at_a_relaxed_volume_eV": {"barrier": -0.02}}, "notes_on_the_results": {"doubts": ["Between its ends the band dips 0.4 eV below both, so the barrier isn't that of leaving the lowest state on the way.", "At the end, a host atom lies over 1 Å from its place in the hop of the host's own atom."]}}], "run_times": ["r²SCAN relaxations and elastic bands in our DFT code, for a hop into a vacancy, 4 runs (111 atoms): 23 to 46 s each on one H200.", "searches for lower electronic states, and single points in r²SCAN, PBEsol and RPBE, in our DFT code, 7 runs (111 to 112 atoms): 25 to 129 s each on one H200.", "a search for paths on the learned potential PET-MAD-S 1.6, 4 runs (111 atoms): 511 to 960 s each on 4 vCPUs (AMD EPYC).", "r²SCAN relaxations and elastic bands in our DFT code, for a hop into a vacancy, 4 runs (111 atoms): 33 to 90 s each on one H100.", "searches for lower electronic states, and single points in r²SCAN, PBEsol and RPBE, in our DFT code, 9 runs (111 to 112 atoms): 30 to 116 s each on one H100.", "r²SCAN relaxations in our DFT code, of a guest on the host's site, 4 runs (112 atoms): 162 to 251 s each on 8 vCPUs (AMD EPYC 9755).", "r²SCAN relaxation of an element's crystal in our DFT code, 2 runs (1 to 2 atoms): 7 to 12 s each on 8 vCPUs (AMD EPYC).", "PBEsol relaxation of an element's crystal in our DFT code, 2 runs (1 to 2 atoms): 7 to 8 s each on 8 vCPUs (AMD EPYC).", "RPBE relaxation of an element's crystal in our DFT code, 2 runs (1 to 2 atoms): 7 to 9 s each on 8 vCPUs (AMD EPYC)."]}